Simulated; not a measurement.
{"formula": "CsNiBr3", "space_group": "P6_3/mmc", "property": "Bader charges", "method": {"name": "r²SCAN+U+rVV10 (U = 2.4 eV on Ni), with Bader's analysis of the density", "program": "our DFT code", "known_error": "In our tests on over 100 crystals, our DFT code's and VASP's mean charges of an element differed by 0.01 e in the median, and by about 0.3 e at most, in perchlorates, where our DFT code's match a calculation with all the electrons."}, "notes": ["A Bader charge is not an oxidation state: in a salt it's usually smaller, and in an alloy it also counts how the atoms share the space.", "Our own script averages the atoms' charges, and gives any maximum of the density on a bond between two like atoms of a non-metal or metalloid to those atoms.", "The remaining notes are on the crystal's structure and ground state.", "In our tests on five chlorides and bromides, the gap in r²SCAN with a U was up to 1.5 eV too narrow.", "r²SCAN+U+rVV10 can choose the wrong magnetic order, or give one to a crystal that really has none."], "values": {"mean_charges_e": {"Cs": 0.86, "Ni": 1.02, "Br": -0.63}, "mean_basin_volumes_Å3": {"Cs": 37.0, "Ni": 11.0, "Br": 33.9}}, "structure": {"cell": {"a": 7.453, "c": 6.225}, "sites": [["Cs", "2c", "1/3", "2/3", 0.25], ["Ni", "2a", 0, 0, 0], ["Br", "6h", 0.842, 0.684, 0.25]], "relaxed_in": "r²SCAN+U+rVV10 (U = 2.4 eV on Ni)", "starting_structure": "a measured one from the Crystallography Open Database"}, "ground_state": {"method": "r²SCAN+U+rVV10", "program": "our DFT code", "energy_above_hull_meV_per_atom": 0, "magnetic_order": "antiferromagnetic"}, "run_times": {"this_property": ["Our DFT code, r²SCAN+U+rVV10 single point with Bader charges (20 atoms, 108 k-points, spin-polarised): 43 s on 16 vCPUs (AMD EPYC)."]}}